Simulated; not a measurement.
{"formula": "Li2Sn(OH)6·2H2O", "space_group": "P2_1/c", "property": "orbital make-up of the electronic states", "method": {"name": "r²SCAN, with Löwdin's projections of the states", "program": "our DFT code", "known_error": "In our tests on 61 crystals, our DFT code and VASP agreed within 0.05 eV on a centre and 1 point on a share nine times in ten, but another choice of orbitals often changes a share by 10 to 60% of itself, and typically moves a centre by 0.1 eV, or by 0.3 for an early metal's d and 0.7 for a metal's p."}, "notes": ["Our DFT code projects the states on free atoms' orbitals, made orthogonal by Löwdin's method, and our own script averages over energy, so counts and shares are approximate.", "A shell's centre is the mean energy of the middle 80% of its filled states, over all its element's atoms, and its marks are the means around their 10% and 90% points. Its count includes its share of the bonds, so a formally empty shell has one too.", "What a shell has below the lowest energy that is counted, as in the 2s bands of N, O and F, is left out, so its count can be short.", "Energies are from the valence-band top, and states are counted down to −12 eV, or −17 for Sn 5s. A shell may have gaps between its marks, so its centre is a mean and needn't be a level. Weight in a distant band can pull a mark far out, and the centre too.", "The shares of the highest filled and the lowest empty state are means over any states that are degenerate with them. Those within 0.3 eV can differ, since a flatter band nearby can outweigh that state.", "These states are calculated without spin–orbit coupling, which would split Sn 5p.", "The remaining notes are on the crystal's structure and ground state.", "The gap in r²SCAN is typically 20 to 30% too narrow, by our tests."], "caution": "Some of these results are doubtful; see the notes after them.", "values": {"filled_shells": {"Sn 5s": {"electrons_per_atom": 0.7, "centre_eV": -6.25, "lower_mark_eV": -6.8, "upper_mark_eV": -3.6}, "Sn 5p": {"electrons_per_atom": 1.0, "centre_eV": -3.63, "lower_mark_eV": -5.3, "upper_mark_eV": -1.8}, "O 2p": {"electrons_per_atom": 5.1, "centre_eV": -2.26, "lower_mark_eV": -5.9, "upper_mark_eV": -0.3}, "H 1s": {"electrons_per_atom": 0.3, "centre_eV": -5.38, "lower_mark_eV": -6.9, "upper_mark_eV": -3.3}}, "shares_within_0.3_eV_of_the_valence_band_top_percent": {"O 2p": 98, "the rest": 1}, "shares_within_0.3_eV_of_the_conduction_band_bottom_percent": {"Sn 5s": 17, "H 1s": 16, "O 2p": 12, "the rest": 55}, "shares_of_the_highest_filled_state_percent": {"O 2p": 99, "the rest": 1}, "shares_of_the_lowest_empty_state_percent": {"Sn 5s": 16, "H 1s": 16, "O 2p": 9, "the rest": 59}}, "structure": {"cell": {"a": 4.942, "b": 6.95, "c": 10.553, "beta": 107.89}, "sites": [["Li", "4e", 0.3853, 0.2224, 0.321], ["Sn", "2a", 0, 0, 0], ["O", "4e", 0.1906, 0.0121, 0.376], ["O", "4e", 0.1952, 0.043, 0.8555], ["O", "4e", 0.2264, 0.7518, 0.0688], ["O", "4e", 0.3182, 0.1652, 0.1322], ["H", "4e", 0.0459, 0.5263, 0.7907], ["H", "4e", 0.0944, 0.6708, 0.0974], ["H", "4e", 0.2104, 0.5944, 0.94], ["H", "4e", 0.3443, 0.2206, 0.5852], ["H", "4e", 0.3525, 0.547, 0.3625]], "relaxed_in": "r²SCAN", "starting_structure": "a calculated one from the Materials Project"}, "ground_state": {"method": "r²SCAN", "program": "our DFT code", "energy_above_hull_meV_per_atom": 0, "magnetic_order": "none"}, "notes_on_the_results": {"notes": ["The rest of the states lies in shells that aren't named, such as most elements' outer s, or in no orbital, as between the atoms. At the conduction-band bottom it is so large that the named shells are a poor description. Most metals' empty p shells aren't projected on, so their neighbours' counts and shares take in part of that weight."]}, "run_times": {"this_property": ["Our DFT code, r²SCAN single point with density of states (42 atoms, 60 k-points, 576-point k-mesh for the density of states): 42 s on 16 vCPUs (AMD EPYC)."]}}